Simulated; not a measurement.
{"formula": "Zn2Ti3O8", "space_group": "P4_332", "property": "point defect", "of": {"defect": "N on O's site", "site": ["O", "8c", 0.3916, 0.3916, 0.3916]}, "method": {"name": "HSE06 supercell at one k-point, with the atoms held where r²SCAN left them after a search in PBEsol, and corrected for its size", "program": "VASP 6.6.1, with our DFT code for the band gap and the permittivities, and pydefect 0.10.1 for the correction", "known_error": "Only two deep acceptors' levels were checked, which were 0.06 and 0.13 eV deeper than measured."}, "notes": ["Only the nearest neighbours are listed, so longer bonds may be left out.", "In such a compound of Ti, HSE06's gap may be too wide as well as too narrow, and the levels' depths err with it.", "The remaining notes are on the crystal's structure and ground state.", "In a wide-gap oxide of Ti, V, Nb, Ta, Mo or W, the gap in r²SCAN is typically 0 to 15% below the measured edge of absorption, by our tests."], "caution": "Some of these results are doubtful; see the notes after them.", "structure": {"cell": {"a": 8.375}, "sites": [["Zn", "8c", 0.2565, 0.2565, 0.2565], ["Ti", "12d", 0.125, 0.3628, 0.8872], ["O", "8c", 0.3916, 0.3916, 0.3916], ["O", "24e", 0.1071, 0.1397, 0.3911]], "relaxed_in": "r²SCAN", "starting_structure": "a calculated one from the Open Quantum Materials Database"}, "values": {"host_band_gap_eV": 4.42, "stable_charges": [3, 2, -1], "further_charges_may_be_stable": true, "transition_levels": [{"charges": "+3/+2", "above_valence_band_eV": 1.75, "below_conduction_band_eV": 2.66}, {"charges": "+2/-1", "above_valence_band_eV": 1.84, "below_conduction_band_eV": 2.57}]}, "ground_state": {"method": "r²SCAN", "program": "our DFT code", "energy_above_hull_meV_per_atom": 0, "magnetic_order": "none"}, "notes_on_the_results": {"notes": ["Charges from +3 to −1 were calculated, in a supercell of 104 atoms whose images lie 11.8 Å apart. There, at one mean-value k-point, away from Γ, VASP relaxed 18 defect structures with PBEsol, and then, with r²SCAN, the best at each charge that the defect held. A relaxation stops, often at its first step in the second functional, once it is predicted to gain under 4 meV more in the first or 8 meV in the second, and that gain is counted. One that runs out of steps may have up to 50 meV left. The size correction (after Kumagai and Oba) uses a static permittivity of 23. Of two sites it is on the one that is lowest at a charge of −1, by 0.19 eV in PBEsol. Its other charges were started only there, and on another site its levels may differ.", "VASP then ran HSE06 on five of the defect's structures and on the perfect cell, with the atoms held. Those are the states that were stable in r²SCAN or might become so, and the hybrid hasn't tested any other charge. The valence-band top is the perfect cell's highest level, moved by r²SCAN's step from its k-point to the true top, and the gap of 4.4 eV is HSE06's by our DFT code.", "As the Fermi level rises through the gap, the defect's charge goes from +3 to +2, then −1. (+3/+2) lies 1.75 eV above the valence-band top and 2.66 eV below the conduction-band bottom. (+2/−1) lies 1.84 eV above the valence-band top and 2.57 eV below the conduction-band bottom. It takes more than one electron at once (negative U), and there the charge +1 lies 0.03 eV higher and 0 lies 0.40 eV higher.", "Counting from the valence-band top, the study from r²SCAN's energies, in the same gap, has (+3/+2) at 1.48 eV; (+2/−1) at 1.74 eV.", "At a charge of −1, it has 1 Zn at 1.94 Å and 3 Ti at 1.98 Å, where O had 1 Zn at 1.96 Å and 3 Ti at 2.06 Å. At a charge of +2, with one unpaired electron and 69% of the atoms' spin on one N, it has 1 O at 1.38 Å, 1 Zn at 1.99 Å and 1 Ti at 2.09 Å, where O had 1 Zn at 1.96 Å and 3 Ti at 2.06 Å (of which 2 Ti are now 2.50 to 3.14 Å away), and lies 0.9 Å off the site. At a charge of +3, it has 2 O at 1.46 Å, 1 Ti at 1.97 Å and 1 Zn at 2.09 Å, where O had 1 Zn at 1.96 Å and 3 Ti at 2.06 Å (of which 2 Ti are now 3.21 to 3.24 Å away), and lies 1.3 Å off the site.", "At a charge of +3, HSE06 leaves a force of 0.7 eV/Å, net of any in the perfect cell, on an atom, so that state might gain up to some tenths of an eV by relaxing.", "The remaining notes are on the crystal's structure and ground state.", "Learned potentials relaxed some other structures of this formula and put them higher, and DFT didn't calculate them, so one may still be lower."]}, "run_times": {"this_property": ["Our DFT code, r²SCAN single point (52 atoms, 3×3×3 k-mesh): 46 s on 4 vCPUs (Intel Xeon Platinum 8259CL).", "Our DFT code, HSE06 single point with band energies (52 atoms, 3×3×3 k-mesh, bands at 1 k-point): 3.3 min on 32 vCPUs (AMD EPYC).", "Our DFT code, r²SCAN single point with band energies (52 atoms, 32 k-points, bands at 4 k-points): 13 s on 16 vCPUs (AMD EPYC).", "Our DFT code, r²SCAN DFPT Γ-point phonons, permittivity and Born charges with their ground state (52 atoms, 3×3×3 k-mesh, further k-points of its own for the field's response): 6.8 min on 4 vCPUs (AMD EPYC 9R45).", "pydefect, finite-size charge corrections, 23 runs: 1 to 3 s each on 4 vCPUs (AMD EPYC), summing to 45 s.", "Its runs, timed or not, include those on the perfect crystal, and the semilocal search for the defect's structures."]}}